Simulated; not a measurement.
{"formula": "Ga3Al2P3S3", "space_group": "Pmm2", "property": "point defect", "of": {"defect": "P on S's site", "site": ["S", "2h", 0.5, 0.3362, 0.7348]}, "method": {"name": "r²SCAN supercell at one k-point, searched from several starting structures in PBEsol, corrected for its size, and set against HSE06's band edges", "program": "VASP 6.6.1, with our DFT code for the band edges and the permittivity, and pydefect 0.10.1 for the correction", "known_error": "This sort of defect wasn't checked systematically, but donors' levels deeper than 0.1 eV were 0.4 eV from measured ones on average, and anion vacancies' 0.6 eV, and localised holes were up to 0.8 eV too deep; formation energies were 0.5 eV off for Schottky and Frenkel pairs, nearly all in halides, and a like calculation of neutral oxygen vacancies was 0.8 eV off."}, "notes": ["Charges from +1 to −1 were calculated, in a supercell of 66 atoms whose images lie 10.8 Å apart. There, at one mean-value k-point, away from Γ, VASP relaxed twelve defect structures with PBEsol, and then, with r²SCAN, the best at each charge that the defect held. A relaxation stops, often at its first step in the second functional, once it is predicted to gain under 4 meV more in the first or 8 meV in the second, and that gain is counted. One that runs out of steps may have up to 50 meV left. The size correction (after Kumagai and Oba) uses a static permittivity of 8.6 to 10.1 by axis. Of two sites it is on the one that is lowest at a charge of −1, by 1.15 eV in PBEsol. Its other charges were started only there, and on another site its levels may differ.", "The remaining notes are on the crystal's structure and ground state.", "The gap in r²SCAN is typically 20 to 30% too narrow, by our tests."], "caution": "Some of these results are doubtful; see the notes after them.", "structure": {"cell": {"a": 3.784, "b": 11.364, "c": 5.423}, "sites": [["Ga", "1a", 0, 0, 0], ["Ga", "2h", 0.5, 0.1678, 0.492], ["Al", "2g", 0, 0.344, 0.9824], ["P", "1c", 0.5, 0, 0.7445], ["P", "2g", 0, 0.1737, 0.2393], ["S", "1b", 0, 0.5, 0.2175], ["S", "2h", 0.5, 0.3362, 0.7348]], "relaxed_in": "r²SCAN", "starting_structure": "a calculated one, made by putting other elements into a structure from the Materials Project or the Crystallography Open Database and relaxing it with the learned potential PET-OMat"}, "values": {"host_band_gap_eV": 2.67, "stable_charges": [0, -1], "further_charges_may_be_stable": true, "transition_levels": [{"charges": "0/-1", "above_valence_band_eV": 0.96, "below_conduction_band_eV": 1.71, "kind": "hole localised at the defect"}], "formation_energy_with_fermi_level_at_valence_band_top_eV": {"+1": 1.43, "0": 1.08, "-1": 2.04}, "formation_energy_with_fermi_level_in_mid_gap_eV": 0.7, "growth_for_these_energies": {"favours_the_defect": "most", "chemical_potentials_from_elements_at_0_K_eV": {"P": 0.0, "S": -1.08}, "in_equilibrium_with": ["the phases into which the crystal would decompose, in its place", "elemental P", "solid Al₂S₃ from the Materials Project", "solid AlP from the Materials Project"]}, "opposite_growth": {"chemical_potentials_from_elements_at_0_K_eV": {"P": -0.52, "S": -1.03}, "in_equilibrium_with": ["the phases into which the crystal would decompose, in its place", "solid GaP from the Materials Project", "solid GaS from the Materials Project"], "adds_to_formation_energy_eV": 0.58}, "unpaired_electrons": {"0": 1, "-1": 0}, "capture_of_a_carrier": {"charge_before": 0, "captures": "electron", "zero_phonon_line_eV": 1.71, "relaxation_energy_eV": 0.41, "mean_phonon_energy_meV": 32, "huang_rhys_factor": 13.0, "classical_barrier_to_nonradiative_capture_eV": 1.03, "emission_peak_if_radiative_eV": 1.3, "emission_width_at_300_K_eV": 0.36}}, "ground_state": {"method": "r²SCAN", "program": "our DFT code", "energy_above_hull_meV_per_atom": 37, "magnetic_order": "none"}, "notes_on_the_results": {"notes": ["Aligned by the mean electrostatic potential, HSE06's valence-band top lies 0.35 eV below r²SCAN's, and its conduction-band bottom 0.11 eV above r²SCAN's, whose gap is 2.21 eV with the supercell's settings. Unless it is said below, a deep level stays put while those edges move, so its depth changes by that edge's shift.", "At the level (0/−1) the hole is localised on a single P (one with 2 Al and 1 Ga neighbours). Its energy is taken from the orbital that it empties, in the distorted cell with that orbital filled, since r²SCAN would spread it out, and moves with the valence-band top from r²SCAN to HSE06. It isn't known whether the defect can turn positive, since no starting structure put a second hole into the first one's distortion.", "At a charge of −1, it has 1 Ga at 2.28 Å and 2 Al at 2.31 Å, where S had 1 Ga at 2.32 Å and 2 Al at 2.32 Å. At a charge of 0 the defect has the localised hole. 62% of its orbital is on one P. The P's bond to Ga, of 2.28 Å, lengthens by 0.03 Å, and its 2 bonds to Al, of 2.31 Å, lengthen by 0.04 Å. The P moves 0.34 Å relative to those neighbours.", "These energies put the crystal 37 meV per atom above its competing phases of other formulas, so it is taken as level with them, which narrows the chemical potentials' range or fixes them.", "At a charge of 0 the defect can capture an electron from the conduction-band bottom, which frees 1.71 eV. The atoms then move, by 2.9 amu^½ Å in mass-weighted distance, and give 0.41 eV to phonons, so the emission peaks at 1.30 eV. Of that relaxation, 0.07 eV is the correction for the cell's size, mostly for the ions' polarisation beyond it. The motion and its forces are only those within the cell. By the forces that set off that motion, the phonons' mean energy is 32 meV, and so the Huang–Rhys factor is 13. That makes the band 0.27 eV wide at half its height in the cold, and 0.36 eV at 300 K. The two states' parabolas cross 1.0 eV up, which is the classical barrier to capture without light. Any error in HSE06's gap passes into these energies. Stiff modes rule the phonons' mean energy, so the Huang–Rhys factor is a lower bound. In our tests in GaN, this method's emission peaks were 0.15 to 0.9 eV too low.", "With the Fermi level less than 0.63 eV below the conduction-band bottom its energy is below zero, so it would form until it had pushed the Fermi level back.", "At a charge of +1, where it isn't stable, the last carriers may be the band's own, which only so small a cell holds near the defect. Only the nearest neighbours are listed, so longer bonds may be left out. HSE06 often makes so wide a gap too narrow, by a few tenths of an eV or, in the widest, by over 2 eV, so levels may lie further from one edge or both than is given, and one just inside the true gap may be missed. The edges' error also passes into the formation energies of charged states, and of those with a shallow or localised carrier."]}, "run_times": {"this_property": ["Our DFT code, r²SCAN single point (11 atoms, 40 k-points): 10 s on 4 vCPUs (Intel Xeon).", "Our DFT code, HSE06 single point with band energies (11 atoms, 36 k-points, bands at 4 k-points): 73 s on 16 vCPUs (Intel Xeon).", "Our DFT code, r²SCAN single point with band energies (11 atoms, 96 k-points, bands at 4 k-points): 18 s on 4 vCPUs (Intel Xeon).", "Our DFT code, r²SCAN DFPT Γ-point phonons, permittivity and Born charges with their ground state (11 atoms, 64 k-points, further k-points of its own for the field's response): 59 s on 16 vCPUs (Intel Xeon).", "pydefect, finite-size charge corrections, 20 runs: 2 to 4 s each on 4 vCPUs (AMD EPYC), summing to 52 s.", "Its runs, timed or not, include those on the perfect crystal, and any on an element, but not those behind its hull of competing phases."]}}